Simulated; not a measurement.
{"material": "amorphous Zn₃₆Ga₃₃W₁₇In₁₄ oxide", "nominal_atomic_percent": {"Ga": 12.82, "In": 5.44, "O": 61.17, "W": 6.6, "Zn": 13.98}, "how_its_cells_were_made": "The learned potential PET-MAD-S 1.6 cooled 6 melts of about 100 atoms (starting temperature 2800 to 3600 K) at 62 to 79 K/ps, with its pressure corrected to DFT's, to 45% of their starting temperature, and then to 300 K in a few ps. VASP, in r²SCAN+rVV10 without spin, then relaxed each glass's atoms and volume at 0 K. Springs kept the hot anions from pairing. So fast a quench leaves more disorder than a real glass has, and the composition may really crystallise or unmix.", "cell": "Number 2 of 6. One cell's values scatter about the glass's.", "atoms_in_the_cell": {"Ga": 12, "In": 6, "O": 59, "W": 6, "Zn": 14}, "structure": {"method": "A learned potential's quench, last relaxed in r²SCAN+rVV10 by our DFT code.", "cubic_cell_side_angstrom": 10.772, "positions_angstrom": {"Ga": [[2.83, 6.9, 0.76], [6.33, 2.12, 6.03], [7.65, 3.11, 2.16], [7.37, 10.34, 1.75], [1.3, 9.25, 1.09], [5.75, 9.79, 4.99], [9.19, 2.05, 5.14], [4.15, 9.23, 2.53], [5.16, 1.17, 2.99], [6.12, 8.75, 10.64], [10.15, 1.29, 1.15], [3.24, 2.22, 8.17]], "In": [[10.36, 2.13, 8.29], [7.25, 4.23, 8.05], [1.36, 3.79, 5.55], [6.75, 7.98, 7.95], [0.67, 10.1, 8.99], [5.01, 2.41, 0.04]], "O": [[7.59, 9.66, 5.01], [4.29, 0.99, 9.49], [0.53, 7.02, 7.87], [2.59, 8.31, 2.07], [8.15, 2.96, 3.95], [4.51, 2.86, 3.71], [10.43, 8.28, 1.4], [1.94, 10.47, 10.57], [5.07, 8.13, 1.22], [10.41, 2.89, 6.27], [7.86, 8.49, 1.36], [8.84, 0.45, 2.23], [6.27, 1.91, 1.68], [9.46, 8.29, 3.92], [6.48, 3.94, 6.1], [9.67, 8.83, 9.64], [5.94, 5.95, 7.91], [3.64, 0.31, 2.36], [4.91, 1.8, 7.21], [9.01, 8.02, 6.62], [6.67, 4.69, 2.48], [4.75, 5.41, 4.42], [4.17, 8.94, 4.41], [3.01, 3.51, 6.73], [7.98, 1.54, 6.46], [1.65, 5.25, 0.91], [7.33, 10.06, 8.0], [2.24, 4.52, 3.71], [3.12, 3.35, 9.69], [3.52, 6.41, 9.86], [10.03, 0.77, 10.12], [3.56, 3.35, 1.38], [5.06, 8.97, 9.14], [1.55, 7.88, 10.52], [10.24, 0.05, 7.51], [4.08, 5.84, 1.84], [9.33, 5.99, 0.15], [6.85, 10.49, 10.76], [1.65, 1.28, 7.92], [5.52, 0.92, 4.83], [6.86, 7.33, 3.43], [6.03, 3.89, 9.81], [0.24, 5.59, 5.61], [9.15, 2.95, 1.16], [8.63, 3.03, 8.99], [3.29, 7.09, 6.33], [7.35, 7.55, 9.9], [1.07, 2.38, 1.41], [4.62, 9.89, 6.63], [0.51, 3.56, 9.81], [5.95, 10.13, 2.88], [2.45, 9.14, 7.96], [1.96, 1.76, 4.73], [6.3, 7.75, 5.93], [8.42, 6.01, 5.26], [0.59, 10.7, 2.12], [10.06, 0.48, 4.85], [9.06, 5.44, 7.91], [1.69, 9.54, 5.42]], "W": [[9.16, 7.76, 0.26], [7.97, 7.74, 4.72], [3.89, 4.51, 3.13], [3.14, 8.87, 6.19], [10.0, 6.45, 6.82], [1.85, 3.62, 0.29]], "Zn": [[8.41, 10.61, 9.53], [3.73, 2.07, 5.48], [10.01, 10.04, 3.38], [3.51, 9.91, 9.7], [4.88, 5.32, 9.46], [5.08, 6.1, 6.17], [1.94, 1.1, 2.9], [5.98, 6.48, 1.95], [9.36, 4.13, 10.41], [2.18, 7.23, 8.8], [5.56, 0.11, 8.21], [7.23, 4.67, 4.42], [8.65, 10.38, 6.5], [0.9, 0.57, 6.0]]}}, "density": {"method": "The volume that VASP's r²SCAN+rVV10 gave after the learned potential's quench.", "known_error": "It was 4% from the measured density (root mean square) in 45 oxide glasses and dense films.", "g_per_cm3": 5.96}, "thermal_conductivity": {"method": "Calculated by the harmonic theory of Allen and Feldman, in r²SCAN+rVV10 without spin, by our plane-wave PAW DFT code. That relaxed the cell's atoms again at its volume, to 0.003 eV/Å, and found its force constants by perturbation theory, at 500 eV and Γ. They were interpolated to 4×4×4 wavevectors, with the long-ranged forces of the Born charges. A mode's diffusivity sums its couplings to the others by the heat flux, and we gave that sum's delta function a Gaussian's standard deviation of 1 meV, which is four spacings of the lower half of the modes. The modes have Bose–Einstein statistics, and the structure is frozen at every temperature. Anharmonicity, the long free paths of sound waves, any electrons' heat and a film's interfaces are left out.", "known_error": "It usually reads low, and it failed its check on films. For about 55 bulk oxide glasses at room temperature, it gave a median 0.8 of the measured value, and 0.65 to 1.1 for eight in ten. About a quarter of those were measured as diffusivities, which we multiplied by our own heat capacities. For 19 oxide and nitride films the median was 0.8 too, but that range was 0.5 to 1.6, and it predicted the changes between one laboratory's films no better than assuming none. In–Zn and In–Ga–Zn oxides read 0.45 to 0.75, and no oxide of Hf or Zr could be checked. Other temperatures are nearly unchecked, and the cold values can be much lower still, as Si₃N₄'s was at 100 K.", "cautions": ["Some of these results are doubtful; see the notes after them."], "at_300_k_w_per_m_k": 0.728, "along_x_y_and_z_at_300_k_w_per_m_k": [0.77, 0.686, 0.727], "by_temperature_w_per_m_k": {"100 K": 0.432, "150 K": 0.555, "200 K": 0.636, "250 K": 0.69, "300 K": 0.728, "400 K": 0.774, "500 K": 0.8, "600 K": 0.816}, "notes_on_the_results": {"cautions": ["In this cell, some interpolated modes away from Γ are imaginary, and are left out."]}}, "dielectric_response": {"method": "Perturbation theory in r²SCAN+rVV10 by our DFT code, on a shifted 2×2×2 mesh, with the ions' part from the harmonic modes at Γ. One soft mode can dominate that part in a cell.", "known_error": "These weren't themselves checked against measurements. In 356 oxide cells both constants were a median 2% above those of a method in VASP, whose static constant erred by about 25% against measured oxides. That one was 1.6 to 1.8 times too high for five of nine films with much La or Zr, and only 0.4 to 0.6 of the four highest measured constants, those of Nb₂O₅, SrTa₂O₆, LaLuO₃ and a bismuth borate.", "electronic_dielectric_constant": 3.91, "static_dielectric_constant": 13.9, "mean_born_charges_e": {"Ga": 3.03, "In": 3.3, "O": -2.01, "W": 5.22, "Zn": 2.21}}, "run_times": ["r²SCAN+rVV10 relaxation, perturbation theory with a field and Allen–Feldman sums in our DFT code (97 atoms): 552 s on 16 vCPUs (AMD EPYC)."]}